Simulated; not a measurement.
{"formula": "AlTe", "space_group": "P-6m2", "property": "Bader charges", "method": {"name": "r²SCAN+rVV10, with Bader's analysis of the density", "program": "our DFT code", "known_error": "In our tests on over 100 crystals, our DFT code's and VASP's mean charges of an element differed by 0.01 e in the median, and by about 0.3 e at most, in perchlorates, where our DFT code's match a calculation with all the electrons."}, "notes": ["A Bader charge is not an oxidation state: in a salt it's usually smaller, and in an alloy it also counts how the atoms share the space.", "Our own script averages the atoms' charges, and gives any maximum of the density on a bond between two like atoms of a non-metal or metalloid to those atoms.", "The values leave out spin–orbit coupling.", "The remaining notes are on the crystal's structure and ground state.", "Without spin–orbit coupling, a narrow gap in r²SCAN+rVV10 of a compound of Sb, Te, Hg or Tl can be too wide as well as too narrow."], "caution": "Some of these results are doubtful; see the notes after them.", "structure": {"cell": {"a": 4.082, "c": 17.347}, "sites": [["Al", "2g", 0, 0, 0.0739], ["Al", "2h", "1/3", "2/3", 0.4261], ["Te", "2g", 0, 0, 0.3532], ["Te", "2i", "2/3", "1/3", 0.1469]], "relaxed_in": "r²SCAN+rVV10", "starting_structure": "a calculated one from the Alexandria database"}, "values": {"mean_charges_e": {"Al": null, "Te": -1.34}, "mean_basin_volumes_Å3": {"Al": 11.7, "Te": 47.6}, "electrons_outside_the_atoms_per_formula_unit": null}, "ground_state": {"method": "r²SCAN+rVV10", "program": "our DFT code", "energy_above_hull_meV_per_atom": 2, "magnetic_order": "none"}, "notes_on_the_results": {"notes": ["The density has maxima away from the nuclei, whose 0.35 electrons per formula unit belong to no atom.", "Some are so faint that a small change of the density could remove them. Al has +1.68 e with them and about +1.34 without, so its charge is not settled.", "The basins leave out 5% of the cell, where the density is under 0.001 electrons per bohr³ or belongs to no atom."]}, "run_times": {"this_property": ["Our DFT code, r²SCAN+rVV10 single point with Bader charges (8 atoms, 243 k-points): 23 s on 4 vCPUs (AMD EPYC)."]}}